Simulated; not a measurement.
{"film": "amorphous InGaZnO₄ of low density (4.75 g/cm³)", "defect": "one H in an oxygen vacancy", "method": "Plane-wave PAW DFT in VASP 6.6.1, with the potentials In_d, Ga_d_GW, Zn, O and H, at 450 eV, in a periodic amorphous cell of about 72 metal atoms, made self-consistent at the one k-point (¼, ¼, ¼). Each run begins with a rough one in PBEsol, which in a charged cell gives a BRMIX warning, as it starts from neutral atoms. Every run is a single point at a structure that r²SCAN relaxed in our DFT code, in a cell that a learned potential had quenched. A defect's structure is a minimum from a search about one site. It needn't be the lowest there, nor its charge the stable one. The cell has one defect for about 100 O, and a uniform background cancels any charge. Its O are matched to the perfect film's by the least movement, which also names any vacant site, and a distance from the defect is from the nearest of that site and its H. r²SCAN and LAK are meta-GGAs, and HSE06 is a screened hybrid. A shift is a core electron's binding energy, as XPS sees it, less its element's mean in the perfect cell. An initial-state shift has no hole, and is that of the depth of r²SCAN's 1s level, for the metals too. A shift with the hole comes from the cost in total energy of taking an electron from one atom's O 1s, In 3d, Ga 2p or Zn 2p shell and out of the cell, while the valence electrons relax, without spin, and the atoms and the other core electrons are held. That cost less the 1s level's depth is set against its mean over eight O, or two atoms of that metal, drawn at random from the perfect cell, and the difference is added to the initial-state shift. A defect's cell is aligned with the perfect one on the levels of the half of the atoms that lie furthest from the defect. The atoms described are any hydroxyl's O, the nearest metal to any H on metal and, where electrons are trapped, the nearby metal or pair of metals whose spheres gain most s electrons in r²SCAN. Beside an H, those must also match the metals that hold the electrons in our DFT code. If that leaves no O or no metal, the most changed one is added, which is that within 4 Å whose 1s level the defect moves most, up or down. In, Ga and Zn count as bonded to O within 2.65, 2.35 and 2.5 Å, and to H within 2.45, 2.2 and 2.25, and H to O within 1.3.", "film's_making": "The film is modelled by 8 cubic, periodic and stoichiometric cells of 168 atoms, with no surface and no hydrogen of their own. A learned potential cooled each from a melt, at 10 K/ps from 1,900 to 700 K, in a swollen box that it then released, which left it less dense, with wider voids. r²SCAN relaxed the cells to zero pressure, though a cube keeps a shear stress of about 1 GPa, and aged them: it put a vacancy (neutral, and +2) or a proton at each O, or a hydride beside each metal atom, relaxed, undid that and relaxed again, and kept any form that was over 0.04 eV lower with no O–O or metal–metal bond. A wider search can still find lower ones. A sputtered or ALD film isn't made so, and its structure may differ.", "known_errors": "An initial-state shift can have the wrong sign beside a defect: in our first 450 or so defects, r²SCAN's hole added 0.4 to 1.0 eV at a hydroxyl, and took 0.3 to 1.0 eV from a metal with trapped electrons, 0.2 ± 0.1 from a hydride's metal and 0.1 ± 0.2 from an O beside a vacancy. Beside a charged defect that was alone, with no free carriers, the shifts would be roughly 0.2 eV higher for each positive charge and lower for each negative one, which can be 100% of them, and that isn't added. The few drawn atoms leave the zero of the shifts with a hole unsure by about 0.04 eV, or 8% of a shift of 0.5 eV. In five defects' cells, a cutoff of 600 eV or four k-points moved r²SCAN's shifts by at most 0.01 eV, or 2% of their mean size. Between gases, such shifts were within about 5% of those of PySCF with all electrons, though each metal had only two or three gases. No larger cell was tried, and no second code has repeated a film.", "lab_check": "Against hydroxyls' measured O 1s shifts in eight crystalline hydroxides and oxyhydroxides, r²SCAN's were 14% (0.16 eV) off on average, mostly too small, which passes our bar of 25%. LAK's and HSE06's were 12% off. In amorphous InGaZnO₄, ZnGa₂O₄ and ZnAl₂O₄, seven separations of O 1s from a metal's line, less the same in that metal's own oxide, were 92% (0.23 eV) off in r²SCAN, which misses that bar, though the sources themselves scatter by 0.1 to 0.3 eV. The shifts of metal–metal bonds in GaSe and InSe had the right sign and were 33% too small, but are too few for a test. No shift at a vacancy or a hydride was checked.", "series": "XPS shifts: single H atoms in oxygen vacancies in amorphous InGaZnO₄ of low density (4.75 g/cm³)", "cell": {"name": "cell 3, site 135", "atoms_with_no_defect": "In24 Ga24 Zn24 O96", "side_Å": 13.65, "film's_density_g/cm³": 4.75}, "charge": "+1", "hydrogen_is": "H on metal", "metals_about_the_vacant_site_in_the_perfect_film": "In2Ga", "atoms_within_4_Å_of_the_defect_or_described_below,_by_their_numbers_in_this_cell,_xyz_in_Å": "the vacant site: 0.93 -0.19 -0.19; H 167: 0.00 0.00 0.00; Ga 45: 0.44 -0.31 1.47; In 16: 2.26 1.47 -0.05; O 117: 2.30 0.00 1.47; O 82: 1.32 1.55 -2.01; O 146: 0.15 -2.06 2.03; O 137: -0.27 0.82 2.77; O 128: 1.97 -3.09 -0.42; Zn 56: 0.04 -3.28 0.55; O 159: 1.35 2.91 1.02; O 122: 4.13 0.95 -0.61; In 15: 1.54 0.11 -3.54; In 0: 0.97 -3.17 -2.20; O 152: -0.81 -3.32 -1.12; In 19: -0.27 2.85 2.52; O 103: 0.97 -1.83 -3.71; O 126: -3.42 1.60 1.03", "about_this_form": ["The film doesn't go back once this defect is undone, so its changes include a lasting rearrangement."], "atoms": [{"line": "O 1s of atom 128", "is": "the most changed O within 4 Å", "neighbours_(and_how_many_O_each_metal_has)": "Ga at 1.82 Å (4 O), In at 2.05 Å (4 O), Zn at 2.17 Å (4 O)", "from_the_defect_Å": 3.08, "in_the_perfect_film": "Ga at 1.78 Å (4 O), Zn at 2.03 Å (4 O), In at 2.07 Å (4 O)", "moved_from_there_Å": 0.13, "initial-state_shift_in_r²SCAN_eV": -0.1, "of_which_the_change_from_the_perfect_film_eV": 0.51, "shift_with_the_hole_eV": {"r²SCAN": -0.14, "LAK": -0.1, "HSE06": -0.11}}, {"line": "Ga 2p of atom 45", "is": "the nearest metal to an H on metal", "neighbours": "O at 1.86, 1.86 and 1.89 Å; H at 1.57 Å; nearest metal In at 2.97 Å", "from_the_defect_Å": 1.57, "in_the_perfect_film": "O at 1.82, 1.82, 1.84 and 1.87 Å; nearest metal Ga at 3.04 Å", "moved_from_there_Å": 0.85, "initial-state_shift_in_r²SCAN_eV": 0.01, "of_which_the_change_from_the_perfect_film_eV": 0.25, "shift_with_the_hole_eV": {"r²SCAN": -0.09, "LAK": -0.09, "HSE06": -0.12}}], "other_atoms_within_4_Å": {"columns": "the atom (and its neighbours), its distance from the defect in Å, its initial-state shift in r²SCAN, and the change in that from the perfect film, in eV", "rows": ["In 16 (4 O) 2.13 0.32 0.40", "O 117 (InGaZn) 2.16 -0.04 -0.11", "O 82 (In2Ga) 2.55 0.66 0.47", "O 146 (Ga2Zn) 2.89 0.29 0.20", "O 137 (InGaZn) 2.90 0.04 0.19", "Zn 56 (4 O) 3.30 -0.11 0.05", "O 159 (In2Zn) 3.36 -0.23 0.06", "O 122 (In2Zn) 3.42 -0.01 0.37", "In 15 (4 O, was 5 O) 3.42 0.45 0.19", "In 0 (4 O) 3.59 -0.11 0.03", "O 152 (InZn2) 3.60 -0.67 -0.08", "In 19 (5 O) 3.82 0.00 0.07", "O 103 (In2Zn) 3.89 0.30 0.24", "O 126 (InGa2) 3.91 -0.33 -0.30"]}, "initial-state_shifts_in_r²SCAN_of_the_cell's_95_O": {"mean_change_from_the_perfect_film_of_the_10_within_4_Å_eV": 0.15, "greatest_eV": {"here": 0.92, "at_the_same_sites_in_the_perfect_film": 0.85}, "number_over_+0.8_eV": {"here": 2, "at_the_same_sites_in_the_perfect_film": 1}}, "rough_addition_to_the_shifts_beside_the_defect_if_it_were_alone,_with_no_background_or_free_carriers,_as_a_point_charge_in_the_film's_calculated_static_permittivity_eV": 0.3, "mean_seconds_for_one_hole_on_16_vCPUs,_with_the_last_two_starting_from_r²SCAN's_orbitals": {"the start in PBEsol": 348, "r²SCAN": 630, "LAK": 676, "HSE06": 3242}, "run_times": ["r²SCAN ground state, with core levels and field gradients, in VASP, 2 runs (168 atoms): 928 to 964 s each on 16 vCPUs (AMD EPYC, Intel Xeon).", "single points with a core hole in r²SCAN, then LAK, then HSE06, in VASP, 2 runs (168 atoms): 4,490 to 5,308 s each on 16 vCPUs (AMD EPYC, Intel Xeon).", "LAK ground state, with core levels and field gradients, in VASP (168 atoms): 605 s on 16 vCPUs (Intel Xeon).", "HSE06 ground state, with core levels and field gradients, in VASP (168 atoms): 2,878 s on 16 vCPUs (AMD EPYC)."]}